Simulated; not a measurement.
{"series": "Loss of iPr from M(iPr)(NMe2)3 as a radical, in the gas", "what_changes": "the central atom, M", "about": "These values are gathered from the members' own records, and the series may have further members that aren't given here. A pair of members is compared in the methods that have both. The methods disagree on it if two put it in opposite orders, each by more than any stated margin, and it's otherwise too close to tell if one is within that margin. Signs are counted likewise. A percentage is null where the mean size is within the margin. Agreement between methods doesn't show that they're right.", "quantities": [{"quantity": "the reaction's enthalpy at 298 K, in kJ/mol", "methods_and_checks": [{"for": ["Ti(iPr)(NMe2)3", "Zr(iPr)(NMe2)3", "Hf(iPr)(NMe2)3"], "about": "Single points, in Gaussian bases, on PBE0-D3(BJ) structures, with shared vibrational and spin–orbit terms. CCSD(T) is in a triple-zeta basis, with MP2's correction to quadruple zeta. A member may never have been made. The check that follows covers only the members that are marked as within it. On 30 measured transition metals' bond enthalpies (nearly all to F, Cl or methyl, and none of them to Zr or Hf), ωB97M-V is off by a mean of 18 kJ/mol (4.8%), and passes the marks that were set beforehand."}, {"for": ["Si(iPr)(NMe2)3", "Sn(iPr)(NMe2)3"], "about": "Single points, in Gaussian bases, on PBE0-D3(BJ) structures, with shared vibrational and spin–orbit terms. CCSD(T) is in a triple-zeta basis, with MP2's correction to quadruple zeta. A member may never have been made. The check that follows covers only the members that are marked as within it. On 36 measured main-group bond enthalpies (nearly all to H, halogens or alkyls, and none of them to Ga or In), ωB97M-V is off by a mean of 10 kJ/mol (3.1%), and passes the marks that were set beforehand."}], "members": [{"member": "Ti(iPr)(NMe2)3", "note": "It's within the check. ωB97M-V's reaction energy is 28 kJ/mol below CCSD(T)'s 263 (both electronic), so the main value is unsure.", "ωB97M-V": 224.9, "PBE0-D3(BJ)": 220.1, "r²SCAN-D4": 222.9, "ωB97M(2)": 244.8, "CCSD(T)": 252.8}, {"member": "Zr(iPr)(NMe2)3", "ωB97M-V": 271.1, "PBE0-D3(BJ)": 253.1, "r²SCAN-D4": 238.6, "ωB97M(2)": 271.2, "CCSD(T)": 271.4}, {"member": "Hf(iPr)(NMe2)3", "ωB97M-V": 297.4, "PBE0-D3(BJ)": 276.0, "r²SCAN-D4": 260.7, "ωB97M(2)": 298.9, "CCSD(T)": 294.0}, {"member": "Si(iPr)(NMe2)3", "note": "It's within the check.", "ωB97M-V": 364.0, "PBE0-D3(BJ)": 331.3, "r²SCAN-D4": 311.3, "ωB97M(2)": 362.0, "CCSD(T)": 357.5}, {"member": "Sn(iPr)(NMe2)3", "note": "It's within the check.", "ωB97M-V": 236.8, "PBE0-D3(BJ)": 210.3, "r²SCAN-D4": 174.9, "ωB97M(2)": 240.6, "CCSD(T)": 239.8}], "agreement": {"margin": 4.0, "all methods": {"on_each_member's_sign": {"agree": 5, "disagree": 0}, "on_each_pair's_order": {"agree": 9, "disagree": 1}}, "PBE0-D3(BJ) against ωB97M-V": {"on_each_member's_sign": {"agree": 5, "disagree": 0}, "on_each_pair's_order": {"agree": 9, "disagree": 1}, "mean_difference": -20.7, "mean_absolute_difference_as_percent_of_the_mean_size": 7.4, "mean_absolute_difference_in_changes_between_members_as_percent_of_their_mean_size": 19.0}, "r²SCAN-D4 against ωB97M-V": {"on_each_member's_sign": {"agree": 5, "disagree": 0}, "on_each_pair's_order": {"agree": 9, "disagree": 1}, "mean_difference": -37.2, "mean_absolute_difference_as_percent_of_the_mean_size": 13.3, "mean_absolute_difference_in_changes_between_members_as_percent_of_their_mean_size": 41.3}, "ωB97M(2) against ωB97M-V": {"on_each_member's_sign": {"agree": 5, "disagree": 0}, "on_each_pair's_order": {"agree": 9, "disagree": 1}, "mean_difference": 4.66, "mean_absolute_difference_as_percent_of_the_mean_size": 2.0, "mean_absolute_difference_in_changes_between_members_as_percent_of_their_mean_size": 14.0}, "CCSD(T) against ωB97M-V": {"on_each_member's_sign": {"agree": 5, "disagree": 0}, "on_each_pair's_order": {"agree": 9, "disagree": 1}, "mean_difference": 4.26, "mean_absolute_difference_as_percent_of_the_mean_size": 2.9, "mean_absolute_difference_in_changes_between_members_as_percent_of_their_mean_size": 22.2}}}, {"quantity": "the length of the bond that breaks, in Å", "methods_and_checks": ["Relaxed in PBE0-D3(BJ), in the DFT code. On 33 measured gas-phase bond lengths, PBE0-D3(BJ) is off by a mean of 0.009 Å (0.5%), and passes the marks that were set beforehand."], "members": [{"member": "Ti(iPr)(NMe2)3", "PBE0-D3(BJ)": 2.124}, {"member": "Zr(iPr)(NMe2)3", "PBE0-D3(BJ)": 2.273}, {"member": "Hf(iPr)(NMe2)3", "PBE0-D3(BJ)": 2.251}, {"member": "Si(iPr)(NMe2)3", "PBE0-D3(BJ)": 1.888}, {"member": "Sn(iPr)(NMe2)3", "PBE0-D3(BJ)": 2.159}]}]}